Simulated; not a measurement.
{"formula": "GaN", "space_group": "P6_3mc", "property": "the electronic and static permittivities, Born charges and optical vibrations at Γ", "method": {"name": "the dielectric response, starting from the crystal as relaxed in PBE+D3", "program": "our DFT code", "run_in": "PBE+D3", "as_run": ["Our DFT code calculated the response to a field and the vibrations at Γ by perturbation theory in PBE+D3, for the relaxed crystal. The k-mesh may be coarse for the vibrations. It wasn't refined further, since a small error in their forces would change the static permittivity by under 4%."], "by_quantity": ["birefringence: PBE+D3, of the electrons alone, at long wavelengths; in size", "refractive index: PBE+D3, of the electrons alone, at long wavelengths"], "in_general": "Perturbation theory gives the electronic permittivity and, except in most magnets, the Born charges. Where it can't take the ground state's functional, another stands in. Harmonic vibrations give the ions' part. Against measurements, r²SCAN's electronic permittivity was typically 5% off (HSE06's 2%), at worst 31% high or 66% low, and the top frequency 3%. Across 120 crystals, r²SCAN's static permittivity was typically 4% off below 20, and 21% above. Our DFT code gives the electrons' response and force constants. A repeat uses VASP. Our own scripts take slopes where runs give only forces or Berry phases, impose symmetry and sum rules, find the modes, and apply Gonze and Lee's formulas."}, "caution": "Some of these results are doubtful; see the notes after them.", "values": {"electronic_permittivity": 5.89, "static_permittivity": 10.5, "refractive_index": 2.427, "birefringence": 0.038, "lowest_optical_vibration_at_Γ_in_cm⁻¹": 136, "highest_vibration_at_Γ_without_the_longitudinal_shift_in_cm⁻¹": 674, "highest_vibration_at_Γ_with_the_longitudinal_shift_in_cm⁻¹": 714}, "structure": {"cell": {"a": 3.196, "c": 5.208}, "sites": [["Ga", "2b", "1/3", "2/3", 0], ["N", "2b", "1/3", "2/3", 0.3767]], "relaxed_in": "PBE+D3", "starting_structure": "a calculated one from the Materials Project"}, "notes_on_the_results": {"notes": ["Our DFT code calculated the response to a field and the vibrations at Γ by perturbation theory in PBE+D3, for the relaxed crystal. The k-mesh may be coarse for the vibrations. It wasn't refined further, since a small error in their forces would change the static permittivity by under 4%.", "Electronic permittivity ε∞, with the ions held: 5.83 in the plane of a and b and 6.01 along c, with a mean of 5.89. Well below the gap and above the vibrations, the mean gives a refractive index of 2.427, and the birefringence is 0.038, with the higher index for a field along c.", "Born charges in e, as means over directions: Ga +2.67, N −2.67. For a shift and a field along c they are +2.77 and −2.77.", "Static permittivity, with the ions free and the cell held: 10.2 in the plane of a and b and 11.3 along c, with a mean of 10.5. Of the 4.63 that the ions add to the mean, 2.88 comes from the vibration at 541 cm⁻¹ (kinetic energy 83% N and 17% Ga) and 1.75 from that at 518 cm⁻¹ (83% N and 17% Ga). The polar vibrations' mean frequency, weighted by what each adds and taken over inverse squares, is 532 cm⁻¹.", "Optical vibrations at Γ, without the longitudinal shift, in cm⁻¹: 136 (×2), 326, 518*, 541* (×2), 550 (×2), 674. Those marked * are infrared-active. The lowest one's kinetic energy is 88% Ga and 12% N, and the highest one's 100% N. With the field that a long polar wave brings, the highest frequency in any direction is 714 cm⁻¹, and that vibration's kinetic energy is 83% N and 17% Ga."]}, "run_times": {"this_calculation": ["Our DFT code, PBE+D3 DFPT Γ-point phonons, permittivity and Born charges with their ground state (4 atoms, 405 k-points, 1,568-point k-mesh for the field's response in a reduced basis): 37 s on 4 vCPUs (Intel Xeon)."]}}